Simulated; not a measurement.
{"material": "YAl₀.₅Sc₀.₅O₃/KTa₀.₂₅Sb₀.₇₅O₃ on SrTiO₃(001)", "family": "junctions of perovskite oxides", "design": {"substrate": "SrTiO3", "face": "001", "first": "YAl0.5Sc0.5O3", "second": "KTa0.25Sb0.75O3"}, "junction": "YAl₀.₅Sc₀.₅O₃/KTa₀.₂₅Sb₀.₇₅O₃ on SrTiO₃(001)", "structure": "perovskite", "substrate": "SrTiO₃", "face": "(001)", "method": {"program": "dft", "version": "0.2.0 for most permittivities and relaxations of superlattices", "settings": "PAW at 520 eV. Each layer is relaxed in r²SCAN as a strained bulk crystal. Its band edges are those of a dielectric-dependent hybrid, which is PBE0 with its share of exact exchange set once to the inverse of the layer's electronic permittivity in r²SCAN. r²SCAN adds the shifts from a finer k-mesh and from spin–orbit coupling. The potentials at the atoms of an r²SCAN superlattice line up the two layers, whose middles are held while the interfaces relax, and the barriers are the mean of its two interfaces'."}, "check_against_measurements": {"summary": "The barrier for holes was compared with five measured junctions (Schafranek et al., 2011; Treske et al., 2015; Baniecki et al., 2017; Kim et al., 2019; Hoffmann et al., 2026), which are too few for a verdict. Two of the five are photoemission values that their authors think 0.3 and 0.4 eV too small, and two more junctions were left out since laboratories disagree. Its mean error was 0.58 eV in a value, more than the measured values' mean size of 0.34 eV, and 0.43 eV in a change between two junctions, which beats predicting no change (0.73 eV) only through one of the five. Two barriers calculated as 1.1 eV were measured as 0.16 and 0.30 eV, and one calculated as −0.54 eV as 0.15 eV. HSE06, which hadn't been chosen beforehand, did better on the same five, with 0.37 eV in a value and 0.16 eV in a change. The barrier for electrons did worse than predicting no change, with a mean error of 1.2 eV on six junctions, whose values were derived from valence offsets and gaps, or from tunnelling fits that their authors call underestimates (Kim et al., 2017 and 2019; Cho et al., 2021). Alloys and the gaps are unchecked.", "properties": {"barrier for holes": {"bar": "missed, with too few cases, an error in a change of 0.43 eV, against a bar of 0.35 and 0.73 for predicting no change, and an error in a value of 0.58 eV, against a bar of 0.17", "least_change_taken_as_resolved": "0.75 eV"}}, "failed": {"barrier for electrons": "an error in a change of 0.83 eV, against a bar of 0.13 and 0.27 for predicting no change"}}, "warnings": "An alloy is one small ordered cell, the interfaces are undoped, and the atoms don't vibrate. Whether a layer could be grown, or would relax its strain, separate or take another structure, is untested. Each bulk layer keeps a centre of inversion, so a ferroelectric is calculated unpolarised. The superlattice's free planes can polarise. In five junctions with a titanate, barring their moves in the plane changed the r²SCAN line-up by up to 0.05 eV. Relaxed in the DFT code's r²SCAN, eleven alloys' lattice constants lay from 0.1% below to 0.8% above the interpolated ones, so an alloy's strains can be out by that much. Two B cations in equal amounts are in rock-salt order, whose gap may be far from a random alloy's. The layers share an AO plane at one interface and a BO₂ plane at the other, and the barriers are the mean of the two. Those planes leave no charge even where the cations' valences differ, so any electron gas is left out.", "definitions": "The barrier for electrons is the second layer's conduction edge less the first's, and that for holes is the first's valence edge less the second's. Of the four methods, the last is the result, and the only one that the check against measurements speaks of. The substrate only sets the lattice in the plane. Strain is positive under tension, against a lattice that in an alloy is interpolated linearly between calculated ones.", "barriers_from_the_first_layer_into_the_second_eV": {"r²SCAN": {"electrons": -3.526, "holes": 0.54}, "HSE06": {"electrons": -3.828, "holes": 0.627}, "dielectric-dependent hybrid": {"electrons": -3.836, "holes": 0.655}, "that hybrid with spin–orbit coupling": {"electrons": -3.829, "holes": 0.655}}, "calculated_alignment": "staggered (type II)", "layers": [{"material": "YAl₀.₅Sc₀.₅O₃", "is_an_ordered_model_of_an_alloy": true, "strains_along_the_cell_vectors_in_the_plane_percent": [2.16, 2.16], "principal_strains_in_the_plane_percent": [2.16, 2.16], "strain_along_the_growth_percent": -1.63, "mean_bonds_A": {"Al–O": 1.94, "Sc–O": 2.101}, "mean_B_O_B_angles_degrees": {"in the plane": 146.8, "across the plane": 142.6}, "electronic_permittivity_r2scan": 4.14, "share_of_exact_exchange": 0.242, "orbitals_of_the_edges_r2scan": {"valence": {"O 2p": 0.985, "Y 4d": 0.009}, "conduction": {"O 2s": 0.02, "O 2p": 0.062, "Al 3p": 0.012, "Sc 3d": 0.519, "Y 4d": 0.385}}, "gap_eV": {"r²SCAN": 4.874, "HSE06": 6.078, "dielectric-dependent hybrid": 6.76, "that hybrid with spin–orbit coupling": 6.756}, "structure_before_relaxing_A": {"symbols": ["O", "O", "O", "O", "O", "O", "O", "O", "O", "O", "O", "O", "Al", "Sc", "Sc", "Al", "Y", "Y", "Y", "Y"], "cell": [[5.524, 0.0, 0.0], [0.0, 5.524, 0.0], [0.0, 0.0, 7.549405]], "positions": [[1.2429, 1.5191, -0.188727], [4.0049, 1.2429, 0.188727], [1.5191, 4.2811, -0.188727], [4.2811, 4.0049, 0.188727], [0.276213, 0.0, 1.887351], [2.485787, 2.762, 1.887351], [1.2429, 1.5191, 3.963429], [4.0049, 1.2429, 3.585976], [1.5191, 4.2811, 3.963429], [4.2811, 4.0049, 3.585976], [-0.276213, 0.0, 5.662054], [3.038213, 2.762, 5.662054], [0.0, 0.0, 0.0], [2.762, 2.762, 0.0], [0.0, 0.0, 3.774702], [2.762, 2.762, 3.774702], [2.762, 0.0, 1.887351], [0.0, 2.762, 1.887351], [2.762, 0.0, 5.662054], [0.0, 2.762, 5.662054]]}, "structure_after_relaxing_A": {"symbols": ["O", "O", "O", "O", "O", "O", "O", "O", "O", "O", "O", "O", "Al", "Sc", "Sc", "Al", "Y", "Y", "Y", "Y"], "cell": [[5.524, 0.0, 0.0], [0.0, 5.524, 0.0], [-9.2e-05, 0.0, 7.52256]], "positions": [[1.029087, 1.62513, 7.10275], [3.92652, 1.04329, 0.410612], [1.597388, 4.48071, 7.111947], [4.494821, 3.89887, 0.41981], [0.596845, 0.217554, 1.788848], [2.165109, 2.979554, 1.972431], [1.164474, 1.71871, 4.171892], [3.791133, 1.13687, 3.34147], [1.732775, 4.38713, 4.181089], [4.359434, 3.80529, 3.350667], [4.927063, -0.217554, 5.733711], [3.358799, 2.544446, 5.550128], [0.0, -0.0, -0.0], [2.762, 2.762, -0.0], [-4.6e-05, -0.0, 3.76128], [2.761954, 2.762, 3.76128], [2.816941, -0.30948, 1.892931], [-0.054987, 2.45252, 1.868349], [2.706967, 0.30948, 5.629629], [0.054895, 3.07148, 5.654211]]}}, {"material": "KTa₀.₂₅Sb₀.₇₅O₃", "is_an_ordered_model_of_an_alloy": true, "strains_along_the_cell_vectors_in_the_plane_percent": [-1.64, -1.64], "principal_strains_in_the_plane_percent": [-1.64, -1.64], "strain_along_the_growth_percent": 0.48, "mean_bonds_A": {"Ta–O": 1.971, "Sb–O": 1.966}, "mean_B_O_B_angles_degrees": {"in the plane": 179.9, "across the plane": 180.0}, "electronic_permittivity_r2scan": 4.07, "share_of_exact_exchange": 0.246, "orbitals_of_the_edges_r2scan": {"valence": {"O 2p": 1.0}, "conduction": {"O 2s": 0.208, "O 2p": 0.216, "Ta 6s": 0.032, "Ta 5d": 0.007, "Sb 5s": 0.521, "K 4s": 0.012}}, "gap_eV": {"r²SCAN": 1.888, "HSE06": 2.876, "dielectric-dependent hybrid": 3.579, "that hybrid with spin–orbit coupling": 3.582}, "structure_before_relaxing_A": {"symbols": ["O", "O", "O", "O", "O", "O", "O", "O", "O", "O", "O", "O", "Ta", "Sb", "Sb", "Sb", "K", "K", "K", "K"], "cell": [[5.524, 0.0, 0.0], [0.0, 5.524, 0.0], [0.0, 0.0, 8.0211]], "positions": [[1.2429, 1.5191, -0.200533], [4.0049, 1.2429, 0.200533], [1.5191, 4.2811, -0.200533], [4.2811, 4.0049, 0.200533], [0.276192, 0.0, 2.005275], [2.485808, 2.762, 2.005275], [1.2429, 1.5191, 4.211083], [4.0049, 1.2429, 3.810017], [1.5191, 4.2811, 4.211083], [4.2811, 4.0049, 3.810017], [-0.276192, 0.0, 6.015825], [3.038192, 2.762, 6.015825], [0.0, 0.0, 0.0], [2.762, 2.762, 0.0], [0.0, 0.0, 4.01055], [2.762, 2.762, 4.01055], [2.762, 0.0, 2.005275], [0.0, 2.762, 2.005275], [2.762, 0.0, 6.015825], [0.0, 2.762, 6.015825]]}, "structure_after_relaxing_A": {"symbols": ["O", "O", "O", "O", "O", "O", "O", "O", "O", "O", "O", "O", "Ta", "Sb", "Sb", "Sb", "K", "K", "K", "K"], "cell": [[5.524, 0.0, 0.0], [0.0, 5.524, 0.0], [1.9e-05, -1.4e-05, 7.979866]], "positions": [[1.383788, 1.383444, 7.979803], [4.140544, 1.383771, 2.5e-05], [1.383475, 4.140215, 7.97984], [4.140231, 4.140542, 6.3e-05], [5.1e-05, 4.2e-05, 1.99811], [2.761975, 2.761978, 2.000475], [1.380152, 1.382585, 3.989977], [4.141411, 1.380129, 3.98993], [1.382608, 4.143857, 3.989936], [4.143867, 4.141401, 3.989889], [5.523968, -5.6e-05, 5.981756], [2.762044, 2.762008, 5.979391], [-0.0, -0.0, -0.0], [2.762, 2.762, -0.0], [1e-05, -7e-06, 3.989933], [2.76201, 2.761993, 3.989933], [2.762018, 7e-06, 2.004709], [6e-06, 2.762012, 2.004736], [2.762001, -2.1e-05, 5.975157], [1.4e-05, 2.761974, 5.97513]]}}], "superlattice": {"thicknesses_A": {"KTa₀.₂₅Sb₀.₇₅O₃": 21.9, "YAl₀.₅Sc₀.₅O₃": 24.4}, "atoms_held": [1, 3, 6, 8, 11, 14, 17, 20, 23, 26, 29, 31, 34, 36, 39, 42, 45, 48, 51, 53, 56, 59, 63, 66, 70, 73, 76, 79, 82, 85, 89, 92, 95, 98, 102, 105, 108, 111, 115, 118], "structure_before_relaxing_A": {"symbols": ["O", "O", "O", "O", "O", "O", "O", "O", "O", "O", "O", "O", "O", "O", "O", "O", "O", "O", "O", "O", "O", "O", "O", "O", "O", "O", "O", "O", "O", "O", "O", "O", "O", "Ta", "Ta", "Ta", "Sb", "Sb", "Sb", "Sb", "Sb", "Sb", "Sb", "Sb", "K", "K", "K", "K", "K", "K", "K", "K", "K", "K", "K", "O", "O", "O", "O", "O", "O", "O", "O", "O", "O", "O", "O", "O", "O", "O", "O", "O", "O", "O", "O", "O", "O", "O", "O", "O", "O", "O", "O", "O", "O", "O", "O", "O", "O", "O", "O", "O", "O", "O", "Al", "Al", "Al", "Sc", "Sc", "Sc", "Sc", "Sc", "Sc", "Sc", "Al", "Al", "Al", "Y", "Y", "Y", "Y", "Y", "Y", "Y", "Y", "Y", "Y", "Y", "Y", "Y"], "cell": [[5.524, 0.0, 0.0], [0.0, 5.524, 0.0], [-0.000247, -3.8e-05, 46.392952]], "positions": [[1.383522, 1.38342, 46.392889], [1.383788, 1.383444, 7.979803], [1.383807, 1.38343, 15.959669], [4.140563, 1.383757, 7.979891], [4.140582, 1.383743, 15.959757], [1.383209, 4.140191, 46.392926], [1.383475, 4.140215, 7.97984], [1.383494, 4.140201, 15.959706], [4.14025, 4.140528, 7.979929], [4.140269, 4.140514, 15.959795], [5.1e-05, 4.2e-05, 1.99811], [7e-05, 2.8e-05, 9.977976], [8.9e-05, 1.4e-05, 17.957842], [2.761975, 2.761978, 2.000475], [2.761994, 2.761964, 9.980341], [2.762013, 2.76195, 17.960207], [1.380152, 1.382585, 3.989977], [1.380171, 1.382571, 11.969843], [1.38019, 1.382557, 19.949709], [4.141411, 1.380129, 3.98993], [4.14143, 1.380115, 11.969796], [4.141449, 1.380101, 19.949662], [1.382608, 4.143857, 3.989936], [1.382627, 4.143843, 11.969802], [1.382646, 4.143829, 19.949668], [4.143867, 4.141401, 3.989889], [4.143886, 4.141387, 11.969755], [4.143905, 4.141373, 19.949621], [-3.2e-05, 5.523944, 5.981756], [-1.3e-05, 5.52393, 13.961622], [2.762044, 2.762008, 5.979391], [2.762063, 2.761994, 13.959257], [2.762082, 2.76198, 21.939123], [-0.0, 0.0, 0.0], [1.9e-05, 5.523986, 7.979866], [3.8e-05, 5.523972, 15.959732], [2.762019, 2.761986, 7.979866], [2.762038, 2.761972, 15.959732], [1e-05, 5.523993, 3.989933], [2.9e-05, 5.523979, 11.969799], [4.8e-05, 5.523965, 19.949665], [2.76201, 2.761993, 3.989933], [2.762029, 2.761979, 11.969799], [2.762048, 2.761965, 19.949665], [2.762018, 7e-06, 2.004709], [2.762037, -7e-06, 9.984575], [2.762056, 5.523979, 17.964441], [6e-06, 2.762012, 2.004736], [2.5e-05, 2.761998, 9.984602], [4.4e-05, 2.761984, 17.964468], [2.762001, 5.523979, 5.975157], [2.76202, 5.523965, 13.955023], [1.4e-05, 2.761974, 5.97513], [3.3e-05, 2.76196, 13.954996], [5.2e-05, 2.761946, 21.934862], [1.029208, 1.625091, 23.405462], [1.029116, 1.625091, 30.928022], [1.029024, 1.625091, 38.450582], [3.926549, 1.043251, 24.235884], [3.926457, 1.043251, 31.758444], [3.926365, 1.043251, 39.281004], [3.92652, 1.04329, 0.410612], [1.597509, 4.480672, 23.414659], [1.597417, 4.480672, 30.937219], [1.597325, 4.480672, 38.459779], [4.49485, 3.898831, 24.245082], [4.494758, 3.898832, 31.767642], [4.494666, 3.898831, 39.290202], [4.494821, 3.89887, 0.41981], [0.596874, 0.217516, 25.61412], [0.596782, 0.217516, 33.13668], [0.59669, 0.217516, 40.65924], [2.165138, 2.979515, 25.797703], [2.165046, 2.979515, 33.320263], [2.164954, 2.979515, 40.842823], [1.164503, 1.718671, 27.997164], [1.164411, 1.718671, 35.519724], [1.164319, 1.718671, 43.042284], [3.791162, 1.136832, 27.166742], [3.79107, 1.136832, 34.689302], [3.790978, 1.136832, 42.211862], [1.732804, 4.387091, 28.006361], [1.732712, 4.387092, 35.528921], [1.73262, 4.387092, 43.051481], [4.359463, 3.805252, 27.175939], [4.359371, 3.805252, 34.698499], [4.359279, 3.805252, 42.221059], [4.927184, 5.306408, 22.036423], [4.927092, 5.306408, 29.558983], [4.927, 5.306408, 37.081543], [4.926908, 5.306408, 44.604103], [3.358828, 2.544408, 29.3754], [3.358736, 2.544408, 36.89796], [3.358644, 2.544408, 44.42052], [2.9e-05, 5.523962, 23.825272], [-6.3e-05, 5.523962, 31.347832], [-0.000155, 5.523962, 38.870392], [2.762029, 2.761961, 23.825272], [2.761937, 2.761962, 31.347832], [2.761845, 2.761962, 38.870392], [2.762, 2.762, 0.0], [-1.7e-05, 5.523962, 27.586552], [-0.000109, 5.523962, 35.109112], [-0.000201, 5.523961, 42.631672], [2.761983, 2.761962, 27.586552], [2.761891, 2.761962, 35.109112], [2.761799, 2.761961, 42.631672], [2.81697, 5.214482, 25.718203], [2.816878, 5.214482, 33.240763], [2.816786, 5.214482, 40.763323], [5.469042, 2.452481, 25.693621], [5.46895, 2.452481, 33.216181], [5.468858, 2.452481, 40.738741], [2.707088, 0.309442, 21.932341], [2.706996, 0.309442, 29.454901], [2.706904, 0.309442, 36.977461], [2.706812, 0.309442, 44.500021], [0.054924, 3.071442, 29.479483], [0.054832, 3.071441, 37.002043], [0.05474, 3.071442, 44.524603]]}, "structure_after_relaxing_A": {"symbols": ["O", "O", "O", "O", "O", "O", "O", "O", "O", "O", "O", "O", "O", "O", "O", "O", "O", "O", "O", "O", "O", "O", "O", "O", "O", "O", "O", "O", "O", "O", "O", "O", "O", "Ta", "Ta", "Ta", "Sb", "Sb", "Sb", "Sb", "Sb", "Sb", "Sb", "Sb", "K", "K", "K", "K", "K", "K", "K", "K", "K", "K", "K", "O", "O", "O", "O", "O", "O", "O", "O", "O", "O", "O", "O", "O", "O", "O", "O", "O", "O", "O", "O", "O", "O", "O", "O", "O", "O", "O", "O", "O", "O", "O", "O", "O", "O", "O", "O", "O", "O", "O", "Al", "Al", "Al", "Sc", "Sc", "Sc", "Sc", "Sc", "Sc", "Sc", "Al", "Al", "Al", "Y", "Y", "Y", "Y", "Y", "Y", "Y", "Y", "Y", "Y", "Y", "Y", "Y"], "cell": [[5.524, 0.0, 0.0], [0.0, 5.524, 0.0], [-0.000247, -3.8e-05, 46.392952]], "positions": [[1.085734, 1.552929, 45.930765], [1.383788, 1.383444, 7.979803], [1.381346, 1.371724, 15.924195], [4.140563, 1.383757, 7.979891], [4.133147, 1.375683, 15.989245], [1.563048, 4.42671, 45.920765], [1.383475, 4.140215, 7.97984], [1.371271, 4.125106, 15.919786], [4.14025, 4.140528, 7.979929], [4.131392, 4.131925, 15.982326], [0.102116, 0.01527, 2.014069], [7e-05, 2.8e-05, 9.977976], [0.092142, -0.011881, 17.955467], [2.665474, 2.770822, 2.079111], [2.761994, 2.761964, 9.980341], [2.622923, 2.771462, 17.945677], [1.38334, 1.356126, 4.081413], [1.380171, 1.382571, 11.969843], [1.261821, 1.488074, 20.116952], [4.151187, 1.371578, 3.996731], [4.14143, 1.380115, 11.969796], [3.924084, 1.168767, 19.816402], [1.359909, 4.134084, 4.079421], [1.382627, 4.143843, 11.969802], [1.617439, 4.388768, 20.214359], [4.143141, 4.149819, 3.993243], [4.143886, 4.141387, 11.969755], [4.325503, 3.961208, 19.751393], [5.502183, 5.521166, 6.015364], [-1.3e-05, 5.52393, 13.961622], [2.786603, 2.760605, 5.99186], [2.762063, 2.761994, 13.959257], [2.99857, 2.6181, 21.805972], [-0.084497, 0.005138, 0.061971], [1.9e-05, 5.523986, 7.979866], [0.005477, 5.511166, 15.956998], [2.762019, 2.761986, 7.979866], [2.752365, 2.752998, 15.940462], [0.002841, 5.517504, 4.037237], [2.9e-05, 5.523979, 11.969799], [-0.03519, 5.521249, 19.964583], [2.752335, 2.756014, 4.011567], [2.762029, 2.761979, 11.969799], [2.780347, 2.782001, 19.908612], [2.747505, -0.026582, 2.098588], [2.762037, -7e-06, 9.984575], [2.748046, 5.496483, 17.911721], [-0.00083, 2.724294, 2.108452], [2.5e-05, 2.761998, 9.984602], [-0.011442, 2.708503, 17.904602], [2.763728, 5.520037, 5.996203], [2.76202, 5.523965, 13.955023], [-0.002781, 2.758192, 5.996377], [3.3e-05, 2.76196, 13.954996], [0.027892, 2.886146, 21.99173], [1.273149, 1.46758, 23.579408], [1.029116, 1.625091, 30.928022], [1.028859, 1.628644, 38.438964], [4.044372, 1.087334, 24.110135], [3.926457, 1.043251, 31.758444], [3.928313, 1.047382, 39.261567], [3.837975, 1.017194, 0.066511], [1.708888, 4.519933, 23.53464], [1.597417, 4.480672, 30.937219], [1.598426, 4.480494, 38.449816], [4.491887, 4.004172, 24.273211], [4.494758, 3.898832, 31.767642], [4.490173, 3.903578, 39.273367], [4.544254, 3.814443, 0.085328], [0.59663, 0.205196, 25.679293], [0.596782, 0.217516, 33.13668], [0.604141, 0.220131, 40.607228], [2.196163, 3.010716, 25.823645], [2.165046, 2.979515, 33.320263], [2.161279, 2.978711, 40.811815], [1.190049, 1.731969, 28.009171], [1.164411, 1.718671, 35.519724], [1.155463, 1.709536, 42.990502], [3.819975, 1.168451, 27.1401], [3.79107, 1.136832, 34.689302], [3.785972, 1.132694, 42.177376], [1.75191, 4.395866, 28.031813], [1.732712, 4.387092, 35.528921], [1.732844, 4.396852, 42.98402], [4.390825, 3.810381, 27.200116], [4.359371, 3.805252, 34.698499], [4.370663, 3.790073, 42.183279], [5.101853, 5.512155, 21.889994], [4.925393, 5.312848, 29.571592], [4.927, 5.306408, 37.081543], [4.950195, 5.325, 44.471382], [3.3753, 2.543397, 29.38537], [3.358736, 2.544408, 36.89796], [3.306544, 2.574282, 44.36543], [0.118458, 5.507968, 23.876339], [-6.3e-05, 5.523962, 31.347832], [-0.001281, 5.526725, 38.842165], [2.765706, 2.794846, 23.870768], [2.761937, 2.761962, 31.347832], [2.76108, 2.76322, 38.849141], [2.782842, 2.817162, 0.051259], [0.016855, 5.54037, 27.605231], [-0.000109, 5.523962, 35.109112], [0.014542, 5.509627, 42.538396], [2.788393, 2.785948, 27.601344], [2.761891, 2.761962, 35.109112], [2.747209, 2.775473, 42.590727], [2.848462, 5.257267, 25.692221], [2.816878, 5.214482, 33.240763], [2.816231, 5.211862, 40.724742], [5.502415, 2.480718, 25.693272], [5.46895, 2.452481, 33.216181], [5.468611, 2.44944, 40.695277], [2.771379, 0.305587, 22.134749], [2.711618, 0.315823, 29.462147], [2.706904, 0.309442, 36.977461], [2.701458, 0.357329, 44.427934], [0.065779, 3.08163, 29.472024], [0.054832, 3.071441, 37.002043], [0.004032, 3.0425, 44.442975]]}}, "run_times": ["r²SCAN relaxation of a strained layer in the DFT code, 4 runs (20 atoms): 29 to 57 s each on 16 vCPUs (AMD EPYC, Intel Xeon).", "r²SCAN bands and permittivity of a strained layer in the DFT code (20 atoms): 131 s on 16 vCPUs (Intel Xeon).", "r²SCAN, HSE06, dielectric-dependent hybrid and spin–orbit levels of a strained layer in the DFT code, 2 runs (20 atoms): 82 to 478 s each on 16 vCPUs (AMD EPYC, Intel Xeon).", "r²SCAN bands and permittivity of a strained layer in the DFT code (20 atoms): 292 s on 16 vCPUs (AMD EPYC).", "r²SCAN relaxation of the superlattice (120 atoms): 648 s on 16 vCPUs (Intel Xeon)."]}